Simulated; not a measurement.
{"series": "recombinative desorption, as the site changes (reaction: H* + H* → H₂(g); crystal: InP; face: (110); cover of the other sites: none)", "what_changes": "the site", "about": "These values are gathered from the members' own records, and the series may have further members that aren't given here. A pair of members is compared in the methods that have both. The methods disagree on it if two put it in opposite orders, each by more than any stated margin, and it's otherwise too close to tell if one is within that margin. Signs are counted likewise. A percentage is null where the mean size is within the margin. Agreement between methods doesn't show that they're right.", "quantities": [{"quantity": "the barrier from the lowest earlier minimum on the surface to the saddle, in eV", "methods_and_checks": ["Plane-wave PAW DFT on slabs in the DFT code, with no zero-point terms. A learned potential proposed the structures, r²SCAN+rVV10 converged them, and any other method is a single point on those. This sort of step missed our check against measurements. Against 6 measured barriers to the desorption of H₂ from Si, Ge and diamond, and of HCl and HBr from Ge, with zero-point terms added and the lowest of our mechanisms for each, r²SCAN+rVV10 was off by 0.33 eV on average (15% of their mean size), and too high in 4. On the same structures the error was 0.34 eV (15%) in HSE06-D3(BJ), 0.43 eV (19%) in rev-vdW-DF2, 0.49 eV (21%) in RPBE. Of 8 differences over 0.3 eV between those cases, r²SCAN+rVV10 had the right sign in 8, and was off by 0.63 eV (39%) on average. Most of the references rest on desorption peaks with an assumed prefactor, and are uncertain by about 15%. The largest misses, on diamond, are each for one mechanism. RPBE has no dispersion term, so can put a state that dispersion binds, as it does a large adsorbed molecule, far too high. The methods' agreement is therefore also counted without it."], "members": [{"member": "at two bonded surface atoms (In–H and P–H)", "note": "Its own record lists a doubt.", "r²SCAN+rVV10": 1.65, "HSE06-D3(BJ)": 1.74, "rev-vdW-DF2": 1.58, "RPBE": 1.56, "ωB97M-V": 1.96}, {"member": "at two top atoms that face each other across a trough (In–H and P–H)", "r²SCAN+rVV10": 0.72, "HSE06-D3(BJ)": 0.82, "rev-vdW-DF2": 0.63, "RPBE": 0.66, "ωB97M-V": 1.11}], "agreement": {"margin": 0.03, "all methods but RPBE": {"on_each_member's_sign": {"agree": 2, "disagree": 0}, "on_each_pair's_order": {"agree": 1, "disagree": 0}}, "all methods": {"on_each_member's_sign": {"agree": 2, "disagree": 0}, "on_each_pair's_order": {"agree": 1, "disagree": 0}}, "HSE06-D3(BJ) against r²SCAN+rVV10": {"on_each_member's_sign": {"agree": 2, "disagree": 0}, "on_each_pair's_order": {"agree": 1, "disagree": 0}, "mean_difference": 0.095, "mean_absolute_difference_as_percent_of_the_mean_size": 8.0, "mean_absolute_difference_in_changes_between_members_as_percent_of_their_mean_size": 1.1}, "rev-vdW-DF2 against r²SCAN+rVV10": {"on_each_member's_sign": {"agree": 2, "disagree": 0}, "on_each_pair's_order": {"agree": 1, "disagree": 0}, "mean_difference": -0.08, "mean_absolute_difference_as_percent_of_the_mean_size": 6.8, "mean_absolute_difference_in_changes_between_members_as_percent_of_their_mean_size": 2.2}, "ωB97M-V against r²SCAN+rVV10": {"on_each_member's_sign": {"agree": 2, "disagree": 0}, "on_each_pair's_order": {"agree": 1, "disagree": 0}, "mean_difference": 0.35, "mean_absolute_difference_as_percent_of_the_mean_size": 29.5, "mean_absolute_difference_in_changes_between_members_as_percent_of_their_mean_size": 8.6}, "RPBE against r²SCAN+rVV10": {"on_each_member's_sign": {"agree": 2, "disagree": 0}, "on_each_pair's_order": {"agree": 1, "disagree": 0}, "mean_difference": -0.075, "mean_absolute_difference_as_percent_of_the_mean_size": 6.3, "mean_absolute_difference_in_changes_between_members_as_percent_of_their_mean_size": 3.2}}}, {"quantity": "the largest rise on the whole way from the reactants to the products, any desorption included, in eV", "methods_and_checks": ["Plane-wave PAW DFT on slabs in the DFT code, with no zero-point terms. A learned potential proposed the structures, r²SCAN+rVV10 converged them, and any other method is a single point on those. This sort of step missed our check against measurements. Against 6 measured barriers to the desorption of H₂ from Si, Ge and diamond, and of HCl and HBr from Ge, with zero-point terms added and the lowest of our mechanisms for each, r²SCAN+rVV10 was off by 0.33 eV on average (15% of their mean size), and too high in 4. On the same structures the error was 0.34 eV (15%) in HSE06-D3(BJ), 0.43 eV (19%) in rev-vdW-DF2, 0.49 eV (21%) in RPBE. Of 8 differences over 0.3 eV between those cases, r²SCAN+rVV10 had the right sign in 8, and was off by 0.63 eV (39%) on average. Most of the references rest on desorption peaks with an assumed prefactor, and are uncertain by about 15%. The largest misses, on diamond, are each for one mechanism. RPBE has no dispersion term, so can put a state that dispersion binds, as it does a large adsorbed molecule, far too high. The methods' agreement is therefore also counted without it."], "members": [{"member": "at two bonded surface atoms (In–H and P–H)", "note": "Its own record lists a doubt.", "r²SCAN+rVV10": 1.65, "HSE06-D3(BJ)": 1.74, "rev-vdW-DF2": 1.58, "RPBE": 1.56, "ωB97M-V": 1.96}, {"member": "at two top atoms that face each other across a trough (In–H and P–H)", "r²SCAN+rVV10": 0.72, "HSE06-D3(BJ)": 0.82, "rev-vdW-DF2": 0.63, "RPBE": 0.66, "ωB97M-V": 1.11}], "agreement": {"margin": 0.03, "all methods but RPBE": {"on_each_member's_sign": {"agree": 2, "disagree": 0}, "on_each_pair's_order": {"agree": 1, "disagree": 0}}, "all methods": {"on_each_member's_sign": {"agree": 2, "disagree": 0}, "on_each_pair's_order": {"agree": 1, "disagree": 0}}, "HSE06-D3(BJ) against r²SCAN+rVV10": {"on_each_member's_sign": {"agree": 2, "disagree": 0}, "on_each_pair's_order": {"agree": 1, "disagree": 0}, "mean_difference": 0.095, "mean_absolute_difference_as_percent_of_the_mean_size": 8.0, "mean_absolute_difference_in_changes_between_members_as_percent_of_their_mean_size": 1.1}, "rev-vdW-DF2 against r²SCAN+rVV10": {"on_each_member's_sign": {"agree": 2, "disagree": 0}, "on_each_pair's_order": {"agree": 1, "disagree": 0}, "mean_difference": -0.08, "mean_absolute_difference_as_percent_of_the_mean_size": 6.8, "mean_absolute_difference_in_changes_between_members_as_percent_of_their_mean_size": 2.2}, "ωB97M-V against r²SCAN+rVV10": {"on_each_member's_sign": {"agree": 2, "disagree": 0}, "on_each_pair's_order": {"agree": 1, "disagree": 0}, "mean_difference": 0.35, "mean_absolute_difference_as_percent_of_the_mean_size": 29.5, "mean_absolute_difference_in_changes_between_members_as_percent_of_their_mean_size": 8.6}, "RPBE against r²SCAN+rVV10": {"on_each_member's_sign": {"agree": 2, "disagree": 0}, "on_each_pair's_order": {"agree": 1, "disagree": 0}, "mean_difference": -0.075, "mean_absolute_difference_as_percent_of_the_mean_size": 6.3, "mean_absolute_difference_in_changes_between_members_as_percent_of_their_mean_size": 3.2}}}, {"quantity": "the reaction energy, in eV", "methods_and_checks": ["Plane-wave PAW DFT on slabs in the DFT code, with no zero-point terms. A learned potential proposed the structures, r²SCAN+rVV10 converged them, and any other method is a single point on those. This sort of step missed our check against measurements. Against 6 measured barriers to the desorption of H₂ from Si, Ge and diamond, and of HCl and HBr from Ge, with zero-point terms added and the lowest of our mechanisms for each, r²SCAN+rVV10 was off by 0.33 eV on average (15% of their mean size), and too high in 4. On the same structures the error was 0.34 eV (15%) in HSE06-D3(BJ), 0.43 eV (19%) in rev-vdW-DF2, 0.49 eV (21%) in RPBE. Of 8 differences over 0.3 eV between those cases, r²SCAN+rVV10 had the right sign in 8, and was off by 0.63 eV (39%) on average. Most of the references rest on desorption peaks with an assumed prefactor, and are uncertain by about 15%. The largest misses, on diamond, are each for one mechanism. RPBE has no dispersion term, so can put a state that dispersion binds, as it does a large adsorbed molecule, far too high. The methods' agreement is therefore also counted without it."], "members": [{"member": "at two bonded surface atoms (In–H and P–H)", "note": "Its own record lists a doubt.", "r²SCAN+rVV10": 0.28, "HSE06-D3(BJ)": 0.35, "rev-vdW-DF2": 0.16, "RPBE": 0.0, "ωB97M-V": 0.38}, {"member": "at two top atoms that face each other across a trough (In–H and P–H)", "r²SCAN+rVV10": -0.06, "HSE06-D3(BJ)": -0.02, "rev-vdW-DF2": -0.14, "RPBE": -0.31, "ωB97M-V": -0.01}], "agreement": {"margin": 0.03, "all methods but RPBE": {"on_each_member's_sign": {"agree": 1, "disagree": 0, "too_close_to_tell": 1}, "on_each_pair's_order": {"agree": 1, "disagree": 0}}, "all methods": {"on_each_member's_sign": {"agree": 0, "disagree": 0, "too_close_to_tell": 2}, "on_each_pair's_order": {"agree": 1, "disagree": 0}}, "HSE06-D3(BJ) against r²SCAN+rVV10": {"on_each_member's_sign": {"agree": 1, "disagree": 0, "too_close_to_tell": 1}, "on_each_pair's_order": {"agree": 1, "disagree": 0}, "mean_difference": 0.055, "mean_absolute_difference_as_percent_of_the_mean_size": 32.4, "mean_absolute_difference_in_changes_between_members_as_percent_of_their_mean_size": 8.8}, "rev-vdW-DF2 against r²SCAN+rVV10": {"on_each_member's_sign": {"agree": 2, "disagree": 0}, "on_each_pair's_order": {"agree": 1, "disagree": 0}, "mean_difference": -0.1, "mean_absolute_difference_as_percent_of_the_mean_size": 58.8, "mean_absolute_difference_in_changes_between_members_as_percent_of_their_mean_size": 11.8}, "ωB97M-V against r²SCAN+rVV10": {"on_each_member's_sign": {"agree": 1, "disagree": 0, "too_close_to_tell": 1}, "on_each_pair's_order": {"agree": 1, "disagree": 0}, "mean_difference": 0.075, "mean_absolute_difference_as_percent_of_the_mean_size": 44.1, "mean_absolute_difference_in_changes_between_members_as_percent_of_their_mean_size": 14.7}, "RPBE against r²SCAN+rVV10": {"on_each_member's_sign": {"agree": 1, "disagree": 0, "too_close_to_tell": 1}, "on_each_pair's_order": {"agree": 1, "disagree": 0}, "mean_difference": -0.265, "mean_absolute_difference_as_percent_of_the_mean_size": 155.9, "mean_absolute_difference_in_changes_between_members_as_percent_of_their_mean_size": 8.8}}}]}